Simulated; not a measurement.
{"formula": "C12H30IKN6O6", "space_group": "R-3", "property": "effective masses", "method": {"name": "r²SCAN+rVV10 without spin–orbit coupling or phonons, as the bare bands' conductivity masses, averaged over each edge's carriers at 300 K", "program": "The DFT code and BoltzTraP2 26.3.1"}, "notes": ["A carrier's mass is the harmonic mean over directions.", "The distance to the next band is the least at one k-point, among the states within 0.1 eV of the edge.", "Spin–orbit coupling on its heavy atoms can change the masses markedly.", "Values are capped at 50 mₑ. A heavier mass is only rough, and the interpolation's noise can make it far too light.", "Coordinates of k are in the reciprocal axes of the conventional cell.", "The remaining notes are on the crystal's structure and ground state.", "In a crystal of molecules, the gap in r²SCAN+rVV10 was typically 35 to 45% narrower than by G₀W₀ in our tests.", "With spin–orbit coupling a gap in r²SCAN+rVV10 is usually too narrow, so it needn't be nearer the real one than the gap without."], "caution": "Some of these results are doubtful; see the notes after them.", "values": {"electron_mass_mₑ": 0.69, "electron_masses_by_direction_mₑ": {"in the ab plane": 0.61, "along c": 0.96}, "electron_density_of_states_mass_mₑ": 0.7, "effective_density_of_conduction_states_at_300_K_per_cm3": 1.5e+19, "conduction_bottom_at": "Γ", "distance_to_the_next_conduction_band_eV": 1.35, "hole_mass_mₑ": 9.7, "hole_masses_by_direction_mₑ": {"in the ab plane": 6.8, "along c": "over 50"}, "hole_density_of_states_mass_mₑ": 14, "effective_density_of_valence_states_at_300_K_per_cm3": 1.3e+21, "valence_top_at": "zone-boundary point k = (0.5, 0, 0.5)", "distance_to_the_next_valence_band_eV": 0.0}, "structure": {"cell": {"a": 10.794, "c": 15.32}, "sites": [["K", "3a", 0, 0, 0], ["C", "18f", 0.0272, 0.1471, 0.2479], ["C", "18f", 0.0279, 0.1495, 0.7798], ["O", "18f", 0.0331, 0.1761, 0.8706], ["N", "18f", 0.0489, 0.284, 0.2148], ["H", "18f", 0.0352, 0.5665, 0.0906], ["H", "18f", 0.0263, 0.1493, 0.3195], ["H", "18f", 0.0371, 0.2708, 0.8787], ["H", "18f", 0.0464, 0.2465, 0.7448], ["H", "18f", 0.0441, 0.4525, 0.8172], ["I", "3b", 0, 0, 0.5]], "relaxed_in": "r²SCAN+rVV10", "starting_structure": "a measured one from the Crystallography Open Database"}, "ground_state": {"method": "r²SCAN+rVV10", "program": "dft", "energy_above_hull_meV_per_atom": 141, "magnetic_order": "none"}, "notes_on_the_results": {"notes": ["Holes, whose edge lies at the zone-boundary point k = (0.5, 0, 0.5): 6.85 mₑ in the ab plane and 60 along c, with a harmonic mean of 9.72. Their density-of-states mass, with all bands and valleys, is 13.6 mₑ. At the edge's own wavevector, the next band lies 0.07 eV lower. Among the states within 0.1 eV of the edge, that vertical distance falls to zero."], "on_the_method": {"known_error": "We have no test on crystals of molecules or on bands as narrow as its holes', whose masses depend strongly on the functional, and whose real carriers often hop as small polarons."}}, "run_times": {"this_property": ["r²SCAN+rVV10 single point with band energies, 5 runs (56 atoms, 3×3×3 k-mesh): from 13 s (bands at 20 k-points) to 58 s (bands at 320 k-points) on 16 vCPUs (Intel Xeon), summing to 3.5 min.", "BoltzTraP2, band interpolation and Boltzmann transport (56 atoms, 7 bands, 271 irreducible k-points): 3 s on 4 vCPUs (AMD EPYC).", "Together these used 56 vCPU-minutes."]}}